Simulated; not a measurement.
{"formula": "FeCo14Ir", "space_group": "Amm2", "property": "magnetocrystalline anisotropy and orbital moments", "method": {"name": "r²SCAN with spin–orbit coupling, in the projected form, by second variation, summed by tetrahedra, without the spins' canting", "program": "dft", "known_error": "On 20 ferromagnetic metals in our tests, given their measured structures and orders, it had the measured easy direction for 16 and the anisotropy constant within a factor of two for 10, but another order can reverse its sign. r²SCAN has no unique form for spins that can tilt. On 60 random magnets with small cells, in the DFT code but with smearing, older PAW data and coarser k-meshes, the spin–orbit part in its multicollinear form, which we trust less, differed from the projected form's by a median of 21%, and had the other sign for 6."}, "notes": ["The anisotropy field is 2K/M, the magnetic hardness is √(K/μ₀M²), and the bound on the energy product is for a coercivity as large as that field.", "With so heavy an element, second variation can be a third off a self-consistent result.", "The anisotropy is for 0 K, and includes the dipolar energy. We haven't tested the orbital moments against measurements.", "An element's sites are numbered as they come in the structure.", "The remaining notes are on the crystal's structure and ground state.", "r²SCAN puts the magnetic metals Cr, Fe and Co too low in energy beside many of their compounds, so one that has been made can seem unstable, most of all where that element is among its competing phases.", "r²SCAN can give a metal moments that are too large, or that the real one lacks, and can choose the wrong order."], "values": {"anisotropy_constant_MJ_per_m3": 0.97, "anisotropy_energy_meV_per_magnetic_atom": 0.072, "easy_axis": "c", "hard_axis": "b", "direction_is_clear_of_the_k_point_error": true, "anisotropy_field_T": 1.3, "magnetic_hardness_parameter": 0.58, "bound_on_the_energy_product_kJ_per_m3": 713, "spin_magnetisation_T": 1.89, "orbital_moments_μB": {"spins along c": {"Fe": 0.078, "Co1": 0.082, "Co2": 0.078, "Co3": 0.08, "Co4": 0.084, "Co5": 0.09, "Co6": 0.085, "Co7": 0.081, "Ir": 0.086}, "spins along a": {"Fe": 0.067, "Co1": 0.084, "Co2": 0.079, "Co3": 0.081, "Co4": 0.087, "Co5": 0.075, "Co6": 0.085, "Co7": 0.085, "Ir": 0.078}}}, "structure": {"cell": {"a": 8.162, "b": 5.018, "c": 8.667}, "sites": [["Fe", "2a", 0, 0, 0], ["Co", "2b", 0.5, 0, 0.1646], ["Co", "2b", 0.5, 0, 0.6662], ["Co", "4c", 0.2518, 0, 0.8289], ["Co", "4c", 0.2498, 0, 0.3281], ["Co", "4d", 0, 0.2492, 0.25], ["Co", "4e", 0.5, 0.2492, 0.914], ["Co", "8f", 0.2591, 0.2507, 0.0823], ["Ir", "2a", 0, 0, 0.5008]], "relaxed_in": "r²SCAN", "starting_structure": "a calculated one from the Alexandria database"}, "ground_state": {"method": "r²SCAN", "program": "dft", "energy_above_hull_meV_per_atom": 42, "magnetic_order": "ferromagnetic"}, "notes_on_the_results": {"notes": ["Spin–orbit coupling is added to the collinear state by second variation. In r²SCAN the spin moments within atomic spheres are Fe 2.98, Co1 1.93, Co2 1.95, Co3 1.95, Co4 1.93, Co5 1.89, Co6 1.98, Co7 1.92, Ir 0.71 μB. The magnetic atoms are taken to be those of Fe, Co1, Co2, Co3, Co4, Co5, Co6 and Co7.", "The easiest direction is c. Spins along a cost 0.072 meV per magnetic atom more, and along b, the hardest, 0.110. The barrier between the first two is K = 0.97 MJ/m³, to within about 0.16 from the k-points and how they are summed.", "In meV per magnetic atom, the energy along a less that along c is made of +0.059 from spin–orbit coupling in second variation with smearing, +0.013 from removing the smearing and +0.000 from the dipolar fields between the atoms (without a sample's shape). Half the change in each element's spin–orbit energy is Fe +0.018, Co +0.020, Ir +0.013. That splits what two elements cause together equally between them, and would add up to the first part if second order were exact.", "Orbital moments are means over a site's atoms, projected on orthogonalised (Löwdin) atomic orbitals, in second variation, and positive where parallel to the atom's spin.", "The dipolar part is summed over the spin density of the run without spin–orbit coupling. It leaves out each atom's field on itself, taking an atom to be all the points that lie nearest to it.", "In its projected form, r²SCAN sees the spin density only along the direction that is being tested, so a tilt of the spins away from that direction has no exchange field. Symmetry lets the spins cant when they lie along some of these directions. The projected form leaves out the energy of that canting, which can exceed the whole anisotropy, and reverse its sign.", "The finest k-mesh has 6,912 points. The directions' energies are summed on it by tetrahedra, which have no smearing but converge more slowly with the k-mesh. The density, the spin and orbital moments and the elements' shares have a Gaussian smearing of 0.1 eV. The PAW data and the cutoff, of 627 eV, are the defaults of the DFT code."]}, "run_times": {"this_property": ["r²SCAN single point (16 atoms, 256 k-points, spin-polarised): 40 s on 16 vCPUs (Intel Xeon).", "NumPy and SciPy, dipolar sum over the spin density: 5 s on 16 vCPUs (Intel Xeon).", "r²SCAN single point with force-theorem magnetic anisotropy, continued from the converged state, 2 runs (16 atoms, 256 k-points, spin-polarised): 8.2 min (2,048-point k-mesh for the non-self-consistent bands) and 25 min (6,912-point k-mesh for the non-self-consistent bands) on 16 vCPUs (Intel Xeon).", "Together these used 9.1 vCPU-hours."]}}